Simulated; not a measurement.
{"material": "amorphous B₄₂Si₄₀Al₁₁Zn₇ oxide", "nominal_atomic_percent": {"Al": 4.13, "B": 15.76, "O": 62.48, "Si": 15.01, "Zn": 2.63}, "how_its_cells_were_made": "The learned potential PET-MAD-S 1.6 cooled 6 melts of about 100 atoms (starting temperature 3800 to 4300 K) at 110 to 120 K/ps, with its pressure corrected to DFT's, to 45% of their starting temperature, and then to 300 K in a few ps. VASP, in r²SCAN+rVV10 without spin, then relaxed each glass's atoms and volume at 0 K. Springs kept the hot anions from pairing. So fast a quench leaves more disorder than a real glass has, and the composition may really crystallise or unmix.", "cell": "Number 1 of 6. One cell's values scatter about the glass's.", "atoms_in_the_cell": {"Al": 4, "B": 16, "O": 63, "Si": 15, "Zn": 3}, "structure": {"method": "A learned potential's quench, last relaxed in r²SCAN+rVV10 by our DFT code.", "cubic_cell_side_angstrom": 11.192, "positions_angstrom": {"Al": [[1.54, 1.48, 5.34], [10.35, 9.27, 9.41], [1.04, 1.76, 11.02], [8.94, 9.28, 6.22]], "B": [[3.96, 8.86, 8.44], [5.67, 5.82, 0.08], [7.14, 10.77, 0.69], [9.61, 2.95, 0.48], [5.87, 3.82, 4.47], [1.52, 10.12, 4.5], [3.65, 1.49, 7.15], [4.31, 6.43, 2.1], [1.43, 1.98, 2.53], [7.6, 6.89, 7.39], [1.71, 5.26, 11.05], [5.62, 0.67, 2.25], [7.65, 0.61, 6.45], [2.83, 1.16, 9.42], [8.28, 3.61, 8.13], [5.84, 7.21, 9.14]], "O": [[10.68, 9.87, 1.25], [7.85, 10.66, 5.71], [7.2, 4.22, 4.49], [9.68, 8.2, 10.6], [2.22, 8.98, 4.84], [6.03, 2.67, 10.32], [8.25, 2.67, 0.44], [1.68, 6.47, 0.46], [5.15, 3.45, 3.45], [8.56, 6.42, 4.06], [6.91, 6.61, 8.55], [10.73, 1.34, 8.0], [6.85, 1.57, 5.89], [0.4, 2.63, 5.93], [6.78, 11.13, 2.0], [3.37, 6.8, 5.83], [9.32, 3.42, 7.26], [6.1, 6.49, 4.97], [9.89, 4.14, 1.15], [7.12, 8.63, 3.79], [5.27, 3.75, 5.8], [1.09, 11.01, 5.41], [9.09, 7.98, 2.08], [2.04, 9.59, 0.64], [2.2, 2.52, 9.81], [4.07, 0.96, 10.04], [5.42, 6.84, 10.39], [10.56, 2.16, 11.13], [0.35, 2.84, 2.67], [4.99, 1.4, 1.29], [3.38, 9.12, 7.22], [9.56, 8.81, 4.67], [1.78, 1.45, 1.36], [3.06, 6.33, 2.66], [2.74, 1.0, 8.02], [5.2, 0.52, 3.53], [0.5, 3.8, 8.3], [2.17, 5.15, 9.79], [8.41, 3.87, 9.45], [7.95, 8.13, 7.03], [3.14, 3.92, 7.68], [4.82, 8.82, 4.94], [2.14, 1.8, 3.69], [6.74, 4.98, 0.0], [4.72, 5.66, 1.07], [6.98, 3.47, 7.72], [7.96, 5.8, 6.61], [0.53, 5.48, 2.66], [9.73, 10.88, 9.78], [0.86, 9.09, 9.43], [1.29, 10.39, 3.15], [8.21, 0.74, 7.68], [1.25, 4.13, 0.54], [4.93, 1.78, 7.57], [8.09, 9.85, 0.58], [1.77, 0.29, 10.09], [5.18, 7.35, 2.64], [5.11, 8.1, 8.41], [3.27, 1.63, 5.85], [9.93, 9.89, 7.57], [0.94, 8.0, 2.43], [3.45, 9.37, 9.6], [6.47, 0.09, 10.82]], "Si": [[2.02, 9.83, 10.22], [6.01, 2.66, 6.79], [5.72, 7.78, 4.09], [5.36, 1.3, 10.88], [1.57, 6.59, 2.09], [0.96, 9.5, 1.86], [9.4, 8.95, 0.8], [7.53, 5.69, 5.06], [0.17, 4.17, 1.8], [8.7, 7.97, 3.62], [10.84, 2.83, 7.32], [7.33, 3.58, 10.66], [9.65, 0.21, 8.29], [3.4, 8.39, 5.76], [2.03, 3.86, 8.82]], "Zn": [[6.58, 10.58, 4.21], [3.71, 5.17, 6.49], [4.02, 2.03, 3.99]]}}, "density": {"method": "The volume that VASP's r²SCAN+rVV10 gave after the learned potential's quench.", "known_error": "It was 4% from the measured density (root mean square) in 45 oxide glasses and dense films.", "g_per_cm3": 2.26}, "thermal_conductivity": {"method": "Calculated by the harmonic theory of Allen and Feldman, in r²SCAN+rVV10 without spin, by our plane-wave PAW DFT code. That relaxed the cell's atoms again at its volume, to 0.003 eV/Å, and found its force constants by perturbation theory, at 500 eV and Γ. They were interpolated to 4×4×4 wavevectors, with the long-ranged forces of the Born charges. A mode's diffusivity sums its couplings to the others by the heat flux, and we gave that sum's delta function a Gaussian's standard deviation of 1.7 meV, which is four spacings of the lower half of the modes. The modes have Bose–Einstein statistics, and the structure is frozen at every temperature. Anharmonicity, the long free paths of sound waves, any electrons' heat and a film's interfaces are left out.", "known_error": "It usually reads low, and it failed its check on films. For about 55 bulk oxide glasses at room temperature, it gave a median 0.8 of the measured value, and 0.65 to 1.1 for eight in ten. About a quarter of those were measured as diffusivities, which we multiplied by our own heat capacities. For 19 oxide and nitride films the median was 0.8 too, but that range was 0.5 to 1.6, and it predicted the changes between one laboratory's films no better than assuming none. In–Zn and In–Ga–Zn oxides read 0.45 to 0.75, and no oxide of Hf or Zr could be checked. Other temperatures are nearly unchecked, and the cold values can be much lower still, as Si₃N₄'s was at 100 K.", "at_300_k_w_per_m_k": 0.655, "along_x_y_and_z_at_300_k_w_per_m_k": [0.684, 0.574, 0.708], "by_temperature_w_per_m_k": {"100 K": 0.332, "150 K": 0.451, "200 K": 0.538, "250 K": 0.604, "300 K": 0.655, "400 K": 0.728, "500 K": 0.777, "600 K": 0.811}}, "dielectric_response": {"method": "Perturbation theory in r²SCAN+rVV10 by our DFT code, on a shifted 2×2×2 mesh, with the ions' part from the harmonic modes at Γ. One soft mode can dominate that part in a cell.", "known_error": "These weren't themselves checked against measurements. In 356 oxide cells both constants were a median 2% above those of a method in VASP, whose static constant erred by about 25% against measured oxides. That one was 1.6 to 1.8 times too high for five of nine films with much La or Zr, and only 0.4 to 0.6 of the four highest measured constants, those of Nb₂O₅, SrTa₂O₆, LaLuO₃ and a bismuth borate.", "electronic_dielectric_constant": 2.22, "static_dielectric_constant": 4.82, "mean_born_charges_e": {"Al": 2.65, "B": 2.21, "O": -1.58, "Si": 3.17, "Zn": 1.97}}, "run_times": ["r²SCAN+rVV10 relaxation, perturbation theory with a field and Allen–Feldman sums in our DFT code (101 atoms): 434 s on 16 vCPUs (AMD EPYC)."]}